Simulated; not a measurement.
{"formula": "Ta2V4C3As3", "space_group": "C2/c", "property": "orbital make-up of the electronic states", "method": {"name": "r²SCAN, with Löwdin's projections of the states", "program": "our DFT code", "known_error": "In our tests on 61 crystals, our DFT code and VASP agreed within 0.05 eV on a centre and 1 point on a share nine times in ten, but another choice of orbitals often changes a share by 10 to 60% of itself, and typically moves a centre by 0.1 eV, or by 0.3 for an early metal's d and 0.7 for a metal's p."}, "notes": ["Our DFT code projects the states on free atoms' orbitals, made orthogonal by Löwdin's method, and our own script averages over energy, so counts and shares are approximate.", "A shell's centre is the mean energy of the middle 80% of its filled states, over all its element's atoms, and its marks are the means around their 10% and 90% points. Its count includes its share of the bonds, so a formally empty shell has one too.", "Energies are from the Fermi level, and states are counted down to −17 eV. A shell may have gaps between its marks, so its centre is a mean and needn't be a level. Weight in a distant band can pull a mark far out, and the centre too.", "Densities of states are of both spins, and are converged to about 5%, except beside narrow peaks and in dips. Those at the Fermi level are averaged over about 0.1 eV, so beside a steep edge they take in its tail.", "The rest of the states lies in shells that aren't named, such as most elements' outer s, or in no orbital, as between the atoms. Most metals' empty p shells aren't projected on, so their neighbours' counts and shares take in part of that weight.", "These states are calculated without spin–orbit coupling, which would split Ta 5d."], "caution": "The crystal's structure or ground state is in some doubt; see the notes after the results.", "structure": {"cell": {"a": 9.569, "b": 5.522, "c": 11.948, "beta": 105.49}, "sites": [["Ta", "8f", 0.052, 0.0846, 0.9014], ["V", "8f", 0.1132, 0.421, 0.0891], ["V", "8f", 0.2183, 0.4138, 0.4109], ["C", "4c", 0.25, 0.25, 0], ["C", "8f", 0.0836, 0.2515, 0.5], ["As", "4e", 0, 0.56, 0.25], ["As", "8f", 0.1781, 0.0951, 0.2495]], "relaxed_in": "r²SCAN", "starting_structure": "a calculated one from the Open Quantum Materials Database"}, "values": {"filled_shells": {"Ta 5d": {"electrons_per_atom": 3.9, "centre_eV": null, "lower_mark_eV": null, "upper_mark_eV": -1.1}, "V 3d": {"electrons_per_atom": 3.9, "centre_eV": -2.79, "lower_mark_eV": -6.8, "upper_mark_eV": -0.5}, "C 2p": {"electrons_per_atom": 3.3, "centre_eV": -4.72, "lower_mark_eV": -6.5, "upper_mark_eV": -3.1}, "As 4s": {"electrons_per_atom": 1.6, "centre_eV": -12.02, "lower_mark_eV": -13.8, "upper_mark_eV": -8.1}, "As 4p": {"electrons_per_atom": 3.7, "centre_eV": -4.24, "lower_mark_eV": -7.2, "upper_mark_eV": -1.4}}, "states_at_the_fermi_level_per_eV_per_atom": 0.46, "mean_states_per_eV_per_atom_in_ranges_from_the_fermi_level": {"−1.5 to 0 eV": 0.44, "−0.3 to 0 eV": 0.41, "0 to 0.3 eV": 0.53, "0 to 1.5 eV": 0.73}, "shares_at_the_fermi_level_percent": {"V 3d": 76, "Ta 5d": 11, "As 4p": 7, "C 2p": 4, "As 4s": 1, "the rest": 3}, "states_at_the_fermi_level_per_eV_per_atom_of_its_element": {"Ta 5d": 0.29, "V 3d": 1.05, "C 2p": 0.066, "As 4s": 0.013, "As 4p": 0.13}}, "ground_state": {"method": "r²SCAN", "program": "our DFT code", "energy_above_hull_meV_per_atom": 30, "magnetic_order": "antiferromagnetic", "kind_of_order_is_decided_in_this_method": false}, "notes_on_the_results": {"notes": ["Part of Ta 5d lies far down, among the s bands, which pull its lower mark down to −10.1 eV, and can pull its centre too, which comes out at −4.23 eV, so neither is given as a value.", "Within 1.5 eV of the Fermi level the density of states, per eV and atom and averaged over about 0.1 eV, is highest (0.96) at +0.90 eV. Within 1.5 eV of the Fermi level it is lowest (0.30) at −0.65 eV.", "The remaining notes are on the crystal's structure and ground state.", "The magnetic order is undecided, since the lowest states are too close to rank with confidence. Only some starts reach its moments, and DFT often gives such a metal moments that the real one lacks, so this one's may not be real."]}, "run_times": {"this_property": ["Our DFT code, r²SCAN single point with density of states (24 atoms, 8×8×8 k-mesh, 14×14×14 k-mesh for the density of states, spin-polarised): 28 min on 16 vCPUs (Intel Xeon)."]}}